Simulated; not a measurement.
{"formula": "RbCuCdSe2", "space_group": "Cmme", "property": "effective masses", "method": {"name": "r²SCAN+rVV10 without spin–orbit coupling or phonons, as the bare bands' conductivity masses, averaged over each edge's carriers at 300 K", "program": "The DFT code and BoltzTraP2 26.3.1", "known_error": "In our tests against HSE06 with spin–orbit coupling, r²SCAN's mean masses were 8% off for the electrons of 12 semiconductors and 13% off for the holes of nine, which were mostly too light."}, "notes": ["A carrier's mass is the harmonic mean over directions.", "The distance to the next band is the least at one k-point, among the states within 0.1 eV of the edge.", "Coordinates of k are in the reciprocal axes of the conventional cell.", "The remaining notes are on the crystal's structure and ground state.", "r²SCAN+rVV10 puts Cu's and Ag's filled d levels too high, so such a compound's gap is typically 0.6 to 1.1 eV too narrow, and can close."], "structure": {"cell": {"a": 6.465, "b": 14.333, "c": 5.856}, "sites": [["Rb", "4g", 0, 0.25, 0.2426], ["Cu", "4c", 0, 0, 0], ["Cd", "4b", 0.25, 0, 0.5], ["Se", "8m", 0, 0.1153, 0.7377]], "relaxed_in": "r²SCAN+rVV10", "starting_structure": "a calculated one from the Alexandria database"}, "values": {"electron_mass_mₑ": 0.3, "electron_masses_by_direction_mₑ": {"along b": 0.22, "along a": 0.34, "along c": 0.37}, "electron_density_of_states_mass_mₑ": 0.29, "effective_density_of_conduction_states_at_300_K_per_cm3": 4e+18, "conduction_bottom_at": "Γ", "distance_to_the_next_conduction_band_eV": 0.48, "hole_mass_mₑ": 1.3, "hole_masses_by_direction_mₑ": {"along b": 0.83, "along a": 1.6, "along c": 2.0}, "hole_density_of_states_mass_mₑ": 1.3, "effective_density_of_valence_states_at_300_K_per_cm3": 3.6e+19, "valence_top_at": "zone-boundary point k = (0, 0, 0.5)", "distance_to_the_next_valence_band_eV": 0.16}, "ground_state": {"method": "r²SCAN+rVV10", "program": "dft", "energy_above_hull_meV_per_atom": 41, "magnetic_order": "none"}, "notes_on_the_results": {"notes": ["The remaining notes are on the crystal's structure and ground state.", "The crystal's relaxation began in space group P2/c with 10 atoms in the primitive cell, and ended within 0.03 Å of the higher symmetry of space group Cmme."]}, "run_times": {"this_property": ["r²SCAN+rVV10 single point with band energies, 6 runs (10 atoms, 36 k-points): from 7 s (bands at 70 k-points) to 25 s (bands at 300 k-points) on 16 vCPUs (Intel Xeon), summing to 97 s.", "BoltzTraP2, band interpolation and Boltzmann transport (10 atoms, 5 bands, 641 irreducible k-points): 23 s on 4 vCPUs (AMD EPYC).", "Together these used 27 vCPU-minutes."]}}